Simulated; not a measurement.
{"formula": "Mn2IrSi", "space_group": "F-43m", "property": "magnetic ground state among collinear orders", "method": {"name": "r²SCAN", "program": "dft", "known_error": "On metals of V to Ni other than oxides and halides in our tests, it told rightly whether a magnet has a net moment or is an antiferromagnet in 82 of 96, made strong magnets' net moments 14% too large on average, and gave moments to 13 of 22 that have no magnetic order. Its competing phases and elements may have used any of our builds. Put on one zero, their energies agreed within 0.13 meV per atom in nine of ten, but about one magnetic run in fifty ended in another state."}, "notes": ["The moments are spins alone, and a site's is that within a sphere whose radius is about 0.4 of its atom's shortest bond.", "A label such as Mn1 counts that element's sites, in the structure's order.", "The values with spin–orbit coupling rest on a further run, with no atom moved and the spins started along c. All the others leave it out.", "Plain r²SCAN's moments in the antiferromagnetic metals that we tested were about right where the measured ones are large, but 1 to 2 μB too high where those are about 2 μB or less. Plain r²SCAN also gives moments, small or large, to many metals that have no magnetic order.", "r²SCAN's large moments on Mn made several metals' volumes over 5% too large in our tests."], "caution": "Some of these results are doubtful; see the notes after them.", "structure": {"cell": {"a": 5.963}, "sites": [["Mn", "4a", 0, 0, 0], ["Mn", "4c", 0.25, 0.25, 0.25], ["Ir", "4b", 0.5, 0.5, 0.5], ["Si", "4d", 0.75, 0.75, 0.75]], "relaxed_in": "r²SCAN", "starting_structure": "a calculated one from the Open Quantum Materials Database"}, "values": {"magnetic_order": "antiferromagnetic", "kind_of_order_is_decided_in_this_method": false, "net_moment_μB_per_formula_unit": 0.0, "site_moments_μB": {"Mn1": [3.42, -3.42], "Mn2": [3.52, -3.52], "Ir": [0.19, -0.19], "Si": [0.03, -0.03]}, "with_spin_orbit": {"sizes_of_spin_moments_μB": {"Mn": 3.46, "Ir": 0.18}}, "without_it_on_the_same_k_points": {"sizes_of_spin_moments_μB": {"Mn": 3.47, "Ir": 0.2}}, "list_of_orders": [{"order": "the ground state's order (spins opposed in 3/4 of the Mn1–Mn2 pairs at 2.60 Å, half of the Mn2–Mn2 pairs at 4.24 Å and 1/4 of the Mn1–Mn2 pairs at 4.97 Å)", "energy_meV_per_magnetic_atom": -161}, {"order": "spins opposed in all of the Mn1–Mn2 pairs at 2.60 Å, none of the Mn2–Mn2 pairs at 4.24 Å and all of the Mn1–Mn2 pairs at 4.97 Å", "energy_meV_per_magnetic_atom": -157}, {"order": "spins opposed in 3/4 of the Mn1–Mn2 pairs at 2.60 Å, half of the Mn2–Mn2 pairs at 4.24 Å and 5/12 of the Mn1–Mn2 pairs at 4.97 Å", "energy_meV_per_magnetic_atom": -145}, {"order": "parallel spins", "energy_meV_per_magnetic_atom": 0}]}, "ground_state": {"method": "r²SCAN", "program": "dft", "energy_above_hull_meV_per_atom": 148}, "notes_on_the_results": {"notes": ["By their coarse meshes of k-points, the list's energies can be several meV off.", "The magnetic order is undecided, since the lowest states are too close to rank with confidence. One of them has a net moment of 0.3 μB per formula unit, and the values are for another. Spins are opposed in 3/4 of the Mn1–Mn2 pairs at 2.58 Å.", "This is the lowest state found from ten collinear starts. The list's distances and energies, per Mn, are from rougher runs with fewer k-points, on the structure relaxed from parallel spins. With the two compared states relaxed and with the full k-points, this state lies 174 meV per Mn below parallel spins. The list leaves out further states, from −128 up.", "In its magnetic order, a distortion strains the crystal by up to 0.3% and shifts atoms by up to 0.03 Å, which is averaged out in the structure that is given."]}}